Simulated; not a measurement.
{"material": "amorphous SiO₂/largely crystalline HfO₂ with an oxide layer of 50% Mo and 50% Zr", "family": "dipole layers between amorphous silica and largely crystalline hafnia", "design": {"dopant": "Zr", "codopant": "Mo", "share": 50}, "added_cations_1e14_per_cm2": {"Mo": 3.63, "Zr": 3.63}, "method": "Learned potentials made this structure. NEP89 quenched the two films, and PET-MAD relaxed them, and then, with every mass set to 25 u, melted the middle of the stack at 5000 K, held it at 3200 K for 4.5 ps, cooled it to 1400 K in 9 ps and then to 100 K, and relaxed it. r²SCAN at 500 eV (PAW, Γ point, dipole correction) then relaxed it for up to 12 steps, towards 0.12 eV/Å. Atoms tagged 0 stayed where the potentials put them, and those tagged 2 moved as one body. The undoped stacks' and crystalline oxides' values were calculated beforehand in the DFT code, with the same PAW files. A threshold shift is the vacuum step of a blank, which is the same stack with a layer of HfO₂, less this stack's.", "check_against_measurements": "This method missed its check: for six elements, differences between mean shifts were 0.32 V off, where 0.25 was allowed and predicting no change gives 0.44. That supports a large change's direction, and not its size. The other quantities are unchecked. No measured shift was compared for Mo. No measured shift was compared for Zr.", "limits": "There is no silicon channel, gate metal or fixed charge, and the layer was put at the interface by hand. The potentials have no explicit long-range electrostatics. PET-MAD's energies favour large dipoles more than r²SCAN's do, so it probably exaggerates differences between layers. The slab's free faces can set its gap. The melt's height is fixed by an assumed volume for each oxide, which the added thickness mostly repeats.", "note": "This is one small glass. Its step scatters from glass to glass by 0.6 to 1.2 V, depending on the layer, so only the mean of many is a prediction. A state's shares are as the DFT code divides it among the atoms, and another division would give other shares.", "zero_of_the_shifts": "The blank only adds HfO₂ to HfO₂, which should shift nothing, yet its vacuum step lies 0.26 ± 0.05 V from that of the stack with no layer, for an unknown cause. So the zero of these shifts is unsure by about that much, and those from the blank were mostly more negative than the measured ones. This layer's mean shift is negative from the blank and positive from the stack with no layer, so the calculation doesn't show which way it moves a threshold.", "threshold_shift_of_all_cells_V": {"mean": -0.153, "standard_error": 0.071, "cells": 123, "mean_from_the_stack_with_no_layer": 0.115}, "r2SCAN": {"vacuum_step_hafnia_less_silica_eV": -1.466, "slab_gap_eV": 2.925, "highest_filled_state_shares": {"O": 0.95, "Si": 0.0, "Hf": 0.04, "Zr": 0.0, "Mo": 0.0}, "lowest_empty_state_shares": {"O": 0.38, "Si": 0.02, "Hf": 0.02, "Zr": 0.0, "Mo": 0.57}, "threshold_shift_V": 0.083, "largest_force_left_eV_per_angstrom": 0.107, "dopants": {"Mo": {"effective_coordination_number": 4.14, "oxygen_bond_angstrom": 1.79, "share_of_its_oxygens_on_Si": 0.22, "share_of_its_oxygens_on_Hf": 0.44}, "Zr": {"effective_coordination_number": 5.81, "oxygen_bond_angstrom": 2.105, "share_of_its_oxygens_on_Si": 0.0, "share_of_its_oxygens_on_Hf": 0.85}}, "Si_O_Si_bridges": 45, "oxygens_on_one_Si": 6, "O_O_bonds": 0}, "structure_from_the_learned_potentials": {"cell_angstrom": [10.5, 10.5, 30.0], "elements": "O O O O O O O O Si O Si O O O Si O Si O O Si O Si O O Si Si Si O O O Si O O O Si O Si O O O Si O O O O O O O O Si Si Si Si O Si O O O O Si O O Si O Si O Si O O O Si Si Hf O O Hf Hf O O O O Hf O O O O O Hf O Hf O O O O Hf O O Hf O Hf O Hf O O O O O O Hf O O O O Hf Hf Hf O Hf O O Hf O O O Hf O Hf O O O Hf Hf O O Hf O Hf O O O Hf O Hf O O Zr O Mo O Mo O Zr O O Zr O O O Mo O O Zr O O Mo O O O O O O O", "tags": "0010101011011011001010000001111001010101011010001010001011110011101010112121222212122121111211212112121222112222121121221121221221221121111212111111111111111111111111111111", "positions_angstrom": [[5.346, 7.885, 5.502], [6.791, 5.822, 5.903], [8.36, 9.637, 9.859], [0.037, 2.566, 6.718], [5.238, 8.46, 12.038], [3.437, 4.273, 8.137], [7.824, 4.292, 12.732], [1.665, 0.792, 5.75], [3.067, 0.508, 12.327], [6.218, 0.845, 10.187], [1.586, 2.216, 6.512], [7.368, 4.701, 9.995], [10.082, 7.882, 10.809], [2.336, 8.826, 7.249], [7.674, 0.561, 9.537], [1.741, 3.396, 9.999], [7.77, 0.373, 6.351], [4.191, 5.452, 5.879], [5.788, 3.334, 11.438], [1.474, 7.513, 7.725], [2.053, 3.719, 12.612], [8.383, 5.905, 6.172], [7.542, 0.557, 7.947], [5.347, 9.317, 7.699], [9.937, 8.491, 5.962], [5.214, 8.133, 8.813], [2.143, 9.734, 5.888], [10.319, 2.576, 11.877], [2.763, 0.588, 13.903], [3.913, 8.267, 9.779], [9.028, 9.026, 11.201], [5.153, 6.782, 7.898], [8.458, 3.424, 8.038], [1.106, 1.346, 17.268], [2.932, 2.97, 8.952], [4.522, 1.139, 12.073], [5.375, 6.476, 6.301], [7.858, 8.248, 12.034], [8.534, 5.994, 7.798], [2.847, 9.497, 11.849], [9.028, 3.075, 6.54], [5.059, 3.859, 17.324], [9.856, 5.3, 9.743], [8.937, 9.77, 6.052], [3.128, 6.934, 12.043], [9.098, 7.178, 5.426], [3.725, 9.862, 5.447], [1.899, 6.135, 6.945], [8.597, 1.646, 10.323], [8.52, 4.809, 8.908], [6.49, 7.639, 11.44], [2.922, 4.879, 6.706], [5.168, 9.394, 6.07], [10.449, 7.977, 7.417], [7.706, 3.108, 13.875], [0.84, 8.941, 5.183], [6.454, 7.872, 9.82], [9.606, 10.346, 11.99], [0.383, 4.203, 17.158], [9.17, 1.433, 11.843], [6.382, 10.398, 5.637], [2.355, 1.893, 7.899], [3.763, 8.273, 11.407], [4.161, 2.304, 9.712], [5.225, 1.933, 10.857], [8.192, 1.866, 5.843], [1.351, 2.801, 11.463], [2.261, 3.598, 5.915], [1.436, 7.032, 9.28], [8.988, 4.465, 5.688], [0.296, 6.498, 10.331], [6.811, 4.595, 11.507], [3.998, 2.452, 24.391], [0.737, 7.331, 17.349], [2.708, 4.205, 24.761], [5.621, 7.657, 19.564], [1.332, 4.204, 23.292], [0.21, 9.455, 22.995], [7.99, 5.948, 22.801], [7.984, 9.449, 22.8], [1.824, 2.549, 19.224], [3.994, 9.452, 24.392], [1.365, 9.498, 15.725], [5.463, 5.953, 22.994], [5.148, 7.702, 24.813], [7.011, 5.92, 19.206], [2.736, 9.453, 22.809], [4.92, 4.309, 15.364], [8.886, 0.863, 16.812], [0.478, 0.793, 19.326], [9.578, 9.619, 18.786], [7.954, 7.701, 24.753], [6.896, 4.197, 21.142], [3.444, 1.041, 16.415], [1.331, 7.705, 23.293], [9.416, 7.852, 20.807], [2.703, 0.703, 24.763], [3.041, 9.422, 20.678], [4.123, 7.669, 21.005], [4.0, 5.952, 24.389], [6.884, 0.678, 21.144], [6.583, 4.204, 23.286], [4.17, 0.674, 21.02], [10.395, 7.705, 24.817], [5.15, 4.203, 24.814], [2.706, 7.705, 24.765], [1.623, 4.261, 21.148], [4.198, 4.139, 20.797], [9.243, 9.452, 24.384], [2.74, 5.956, 22.808], [0.212, 2.455, 22.995], [5.459, 9.455, 22.996], [0.511, 1.684, 14.921], [9.244, 2.454, 24.385], [9.958, 2.538, 16.456], [5.641, 0.657, 19.488], [5.146, 0.704, 24.816], [3.097, 2.408, 20.803], [7.953, 0.705, 24.749], [10.393, 0.704, 24.813], [0.317, 7.901, 19.211], [2.052, 5.404, 18.792], [7.956, 4.206, 24.762], [7.106, 9.416, 19.219], [6.576, 0.704, 23.284], [7.986, 2.462, 22.801], [8.368, 9.528, 20.768], [0.215, 5.956, 23.0], [10.397, 4.202, 24.815], [1.6, 0.77, 21.106], [1.329, 0.704, 23.291], [9.244, 5.952, 24.387], [1.984, 1.327, 11.486], [4.341, 2.215, 19.076], [6.578, 7.704, 23.283], [9.397, 4.165, 20.888], [3.033, 5.899, 20.611], [6.036, 5.987, 15.316], [1.635, 9.572, 19.189], [2.738, 2.45, 22.81], [8.348, 5.98, 20.688], [5.46, 2.455, 22.996], [8.253, 2.496, 20.659], [9.454, 0.762, 20.774], [6.18, 3.106, 14.465], [3.096, 2.652, 17.497], [3.516, 6.659, 16.272], [7.884, 10.023, 17.431], [0.936, 5.828, 11.663], [2.297, 5.541, 12.985], [6.886, 2.441, 19.219], [1.67, 5.779, 16.726], [7.957, 8.825, 16.257], [9.706, 2.507, 18.875], [5.697, 4.256, 19.325], [9.895, 6.014, 19.273], [3.877, 5.111, 13.715], [4.52, 9.433, 19.261], [5.112, 7.428, 15.957], [5.795, 7.931, 17.494], [4.974, 8.726, 14.892], [0.36, 4.23, 19.412], [4.512, 6.015, 19.175], [8.103, 1.75, 13.026], [1.856, 0.582, 15.512], [6.212, 6.076, 11.788], [6.302, 0.338, 17.408], [1.442, 5.961, 14.445], [6.9, 7.71, 21.167], [1.615, 7.566, 20.855], [2.906, 3.954, 15.999], [8.717, 3.31, 15.123]]}, "structure_after_r2SCAN": {"cell_angstrom": [10.5, 10.5, 30.0], "elements": "O O O O O O O O Si O Si O O O Si O Si O O Si O Si O O Si Si Si O O O Si O O O Si O Si O O O Si O O O O O O O O Si Si Si Si O Si O O O O Si O O Si O Si O Si O O O Si Si Hf O O Hf Hf O O O O Hf O O O O O Hf O Hf O O O O Hf O O Hf O Hf O Hf O O O O O O Hf O O O O Hf Hf Hf O Hf O O Hf O O O Hf O Hf O O O Hf Hf O O Hf O Hf O O O Hf O Hf O O Zr O Mo O Mo O Zr O O Zr O O O Mo O O Zr O O Mo O O O O O O O", "tags": "0010101011011011001010000001111001010101011010001010001011110011101010112121222212122121111211212112121222112222121121221121221221221121111212111111111111111111111111111111", "positions_angstrom": [[5.346, 7.885, 5.502], [6.791, 5.822, 5.903], [8.36, 9.614, 9.859], [0.037, 2.566, 6.718], [5.224, 8.424, 12.036], [3.437, 4.273, 8.137], [7.899, 4.282, 12.68], [1.665, 0.792, 5.75], [3.075, 0.471, 12.259], [6.23, 0.84, 10.159], [1.586, 2.216, 6.512], [7.357, 4.7, 9.978], [10.08, 7.856, 10.82], [2.336, 8.826, 7.249], [7.69, 0.545, 9.533], [1.734, 3.394, 9.986], [7.77, 0.373, 6.351], [4.191, 5.452, 5.879], [5.826, 3.298, 11.452], [1.474, 7.513, 7.725], [2.089, 3.675, 12.584], [8.383, 5.905, 6.172], [7.542, 0.557, 7.947], [5.347, 9.317, 7.699], [9.937, 8.491, 5.962], [5.214, 8.133, 8.813], [2.143, 9.734, 5.888], [10.347, 2.536, 11.88], [2.789, 0.588, 13.83], [3.909, 8.276, 9.759], [9.023, 8.999, 11.202], [5.153, 6.782, 7.898], [8.458, 3.424, 8.038], [1.244, 1.415, 17.22], [2.932, 2.97, 8.952], [4.535, 1.084, 12.021], [5.375, 6.476, 6.301], [7.85, 8.223, 12.027], [8.534, 5.994, 7.798], [2.827, 9.449, 11.832], [9.028, 3.075, 6.54], [5.205, 3.932, 17.25], [9.856, 5.286, 9.742], [8.937, 9.77, 6.052], [3.142, 6.878, 11.964], [9.098, 7.178, 5.426], [3.725, 9.862, 5.447], [1.899, 6.135, 6.945], [8.616, 1.618, 10.33], [8.52, 4.809, 8.908], [6.481, 7.61, 11.441], [2.922, 4.879, 6.706], [5.168, 9.394, 6.07], [10.449, 7.977, 7.417], [7.787, 3.126, 13.852], [0.84, 8.941, 5.183], [6.447, 7.859, 9.824], [9.607, 10.313, 11.995], [0.526, 4.271, 17.113], [9.192, 1.402, 11.846], [6.382, 10.398, 5.637], [2.355, 1.893, 7.899], [3.759, 8.24, 11.381], [4.172, 2.329, 9.713], [5.242, 1.919, 10.838], [8.192, 1.866, 5.843], [1.368, 2.768, 11.44], [2.261, 3.598, 5.915], [1.432, 7.024, 9.281], [8.988, 4.465, 5.688], [0.299, 6.48, 10.332], [6.833, 4.574, 11.498], [4.233, 2.5, 24.307], [0.855, 7.394, 17.259], [2.944, 4.253, 24.677], [5.82, 7.705, 19.48], [1.568, 4.252, 23.208], [0.446, 9.502, 22.911], [8.226, 5.995, 22.717], [8.22, 9.497, 22.716], [2.014, 2.616, 19.15], [4.23, 9.5, 24.308], [1.409, 9.567, 15.682], [5.699, 6.001, 22.91], [5.384, 7.75, 24.729], [7.208, 5.965, 19.115], [2.972, 9.5, 22.725], [5.03, 4.409, 15.29], [9.064, 0.908, 16.751], [0.67, 0.833, 19.252], [9.759, 9.654, 18.697], [8.19, 7.749, 24.669], [7.11, 4.249, 21.046], [3.559, 1.088, 16.317], [1.567, 7.753, 23.209], [9.633, 7.903, 20.731], [2.939, 0.75, 24.679], [3.251, 9.467, 20.595], [4.339, 7.724, 20.926], [4.236, 6.0, 24.305], [7.105, 0.722, 21.05], [6.819, 4.252, 23.202], [4.395, 0.718, 20.948], [10.63, 7.753, 24.733], [5.386, 4.251, 24.73], [2.942, 7.753, 24.681], [1.841, 4.316, 21.071], [4.406, 4.172, 20.688], [9.478, 9.5, 24.3], [2.976, 6.004, 22.724], [0.448, 2.502, 22.911], [5.694, 9.502, 22.912], [0.631, 1.788, 14.876], [9.48, 2.501, 24.301], [10.093, 2.609, 16.403], [5.842, 0.7, 19.401], [5.382, 0.752, 24.732], [3.308, 2.444, 20.714], [8.189, 0.753, 24.665], [10.629, 0.751, 24.729], [0.516, 7.937, 19.143], [2.208, 5.516, 18.732], [8.192, 4.254, 24.678], [7.3, 9.442, 19.134], [6.812, 0.752, 23.2], [8.222, 2.509, 22.717], [8.571, 9.57, 20.682], [0.451, 6.003, 22.916], [10.633, 4.25, 24.731], [1.823, 0.825, 21.015], [1.565, 0.752, 23.207], [9.48, 5.999, 24.303], [1.999, 1.292, 11.412], [4.522, 2.219, 18.971], [6.814, 7.752, 23.199], [9.607, 4.21, 20.827], [3.236, 5.95, 20.528], [6.128, 6.089, 15.176], [1.822, 9.616, 19.119], [2.974, 2.498, 22.726], [8.543, 6.023, 20.604], [5.696, 2.502, 22.912], [8.459, 2.542, 20.565], [9.668, 0.8, 20.698], [6.267, 3.164, 14.441], [3.262, 2.691, 17.42], [3.632, 6.754, 16.183], [8.079, 10.046, 17.345], [0.935, 5.799, 11.662], [2.334, 5.5, 12.939], [7.075, 2.485, 19.132], [1.79, 5.847, 16.648], [8.148, 8.866, 16.152], [9.887, 2.56, 18.83], [5.889, 4.314, 19.229], [10.068, 6.059, 19.203], [3.937, 5.085, 13.629], [4.71, 9.481, 19.171], [5.231, 7.52, 15.872], [5.971, 7.945, 17.405], [5.131, 8.858, 14.853], [0.555, 4.285, 19.353], [4.705, 6.068, 19.096], [8.145, 1.739, 13.04], [1.947, 0.636, 15.455], [6.221, 6.046, 11.794], [6.493, 0.353, 17.328], [1.511, 5.95, 14.414], [7.116, 7.756, 21.08], [1.831, 7.622, 20.79], [3.04, 4.022, 15.961], [8.808, 3.343, 15.089]]}, "run_times": ["melt and quench of 2 cells with the learned potential PET-MAD, 64 runs (172 atoms): 2,144 to 6,633 s each on 4 vCPUs (AMD EPYC, Intel Xeon).", "r²SCAN relaxation, 127 runs (172 atoms): 118 to 975 s each on 16 vCPUs (AMD EPYC, Intel Xeon).", "HSE06 single point, 4 runs (172 atoms): 532 to 841 s each on 16 vCPUs (AMD EPYC)."]}